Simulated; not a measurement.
{"formula": "Y14ScMg", "space_group": "Amm2", "property": "relaxed structure and formation energy", "method": {"name": "r²SCAN", "program": "dft", "known_error": "On alloys and other crystals with few anions or none in our tests, it missed measured formation enthalpies by 0.05 eV per atom and volumes by 1.5% on average. Its competing phases and elements may have used any of our builds. Put on one zero, their energies agreed within 0.13 meV per atom in nine of ten, but about one magnetic run in fifty ended in another state."}, "notes": ["A learned potential took the relaxation's first steps, and DFT finished it. No distortion of lower symmetry was looked for, except any that an order of spins or orbitals brings, so the crystal may be unstable against one.", "The hull is built from a list of measured and predicted phases of these elements, in the same method. Most of those were relaxed by a learned potential and then loosely by DFT, which in a few left the potential's cell as it was.", "In our tests the cohesive energies of 22 transition metals missed by 0.4 eV per atom on average, and a compound carries its elements' errors in proportion.", "The states at the Fermi level are averaged over about 0.1 eV.", "A label such as Y1 counts that element's sites, in the structure's order.", "The formation energy is relative to hcp Y (ferromagnetic in r²SCAN, unlike the real metal; the moments lower that metal by about 40 meV per Y atom), hcp Sc (ferromagnetic in r²SCAN, unlike the real metal; the moments lower that metal by about 40 meV per Sc atom) and hcp Mg.", "Our list of phases has no other structure of this formula, so none was compared.", "r²SCAN can give a metal moments that are too large, or that the real one lacks, and can choose the wrong order."], "values": {"formation_energy_eV_per_atom": 0.052, "energy_above_hull_meV_per_atom": 66, "cohesive_energy_eV_per_atom": 3.91, "band_gap_eV": 0.0, "states_at_fermi_level_per_eV_per_atom": 0.84, "unenhanced_sommerfeld_coefficient_mJ_per_K2_per_mol_of_atoms": 1.98, "density_g_per_cm3": 4.21, "volume_Å3_per_atom": 32.39, "magnetic_order": "antiferromagnetic", "kind_of_order_is_decided_in_this_method": true, "net_moment_μB_per_formula_unit": 0.0, "dimensions_of_bonding": 3, "is_polar": true, "nearest_neighbours_Å": {"Y–Mg": 3.27, "Y–Y": 3.43, "Y–Sc": 3.47}, "neighbours": {"Y1": "10 Y (4 at 3.46, 2 at 3.51 and 4 at 3.52 Å)", "Y2": "12 Y at 3.50 to 3.83 Å", "Y3": "10 Y at 3.45 to 3.60 Å and 1 Sc at 3.84 Å", "Y4": "9 Y at 3.43 to 3.83 Å, 1 Sc at 3.51 Å and 1 Mg at 3.60 Å", "Y5": "11 Y at 3.50 to 3.74 Å", "Y6": "2 Sc at 3.47 and 3.54 Å, 2 Mg at 3.49 and 3.53 Å and 9 Y at 3.49 to 4.03 Å", "Y7": "1 Mg at 3.27 Å, 10 Y at 3.43 to 4.03 Å and 1 Sc at 3.59 Å", "Sc": "12 Y at 3.47 to 3.84 Å", "Mg": "10 Y at 3.27 to 3.60 Å"}, "lowest_mixture_of_other_formulas": [{"formula": "Y", "share_of_atoms": 0.812}, {"formula": "YMg", "space_group": "Pm-3m", "share_of_atoms": 0.125, "formation_energy_eV_per_atom": -0.112, "structure_is_from": "the Materials Project"}, {"formula": "Sc", "share_of_atoms": 0.062}], "energy_above_that_mixture_meV_per_atom": 66}, "structure": {"cell": {"a": 11.032, "b": 8.524, "c": 11.024}, "sites": [["Y", "2a", 0, 0, 0], ["Y", "2a", 0, 0, 0.4503], ["Y", "4c", 0.2287, 0, 0.2221], ["Y", "4c", 0.2738, 0, 0.6637], ["Y", "4d", 0, 0.2067, 0.7242], ["Y", "4e", 0.5, 0.2146, 0.173], ["Y", "8f", 0.2594, 0.2165, 0.943], ["Sc", "2b", 0.5, 0, 0.4403], ["Mg", "2b", 0.5, 0, 0.8995]], "relaxed_in": "r²SCAN", "before_relaxation": {"source": "a calculated one from the Alexandria database", "space_group": "Amm2", "cell": {"a": 10.93, "b": 8.472, "c": 10.876}, "sites": [["Y", "2a", 0, 0, 0], ["Y", "2a", 0, 0, 0.444], ["Y", "4c", 0.2309, 0, 0.2191], ["Y", "4c", 0.2756, 0, 0.6541], ["Y", "4d", 0, 0.2016, 0.7175], ["Y", "4e", 0.5, 0.2105, 0.1619], ["Y", "8f", 0.2577, 0.2115, 0.938], ["Sc", "2b", 0.5, 0, 0.4309], ["Mg", "2b", 0.5, 0, 0.8843]]}}, "run_times": {"relaxation_and_ground_state": ["The learned potential PET-MAD, first guess at the structure, which DFT may not use (16 atoms): 14 s on 4 vCPUs (Intel Xeon).", "r²SCAN single point, 2 runs (16 atoms): 24 s (96 k-points, light settings) and 69 s (18 k-points, spin-polarised) on 4 vCPUs (AMD EPYC).", "r²SCAN single point, 69 runs (spin-polarised): from 22 s (16 atoms, 96 k-points, light settings) to 3.2 min (32 atoms, 48 k-points, light settings) on 16 vCPUs, summing to 84 min.", "r²SCAN relaxation, 4 runs (spin-polarised): from 87 s (16 atoms, 96 k-points, 6 steps) to 3.2 min (32 atoms, 54 k-points, 6 steps) on 16 vCPUs (AMD EPYC), summing to 10 min.", "r²SCAN single point with band energies (32 atoms, 96 k-points, bands at 75 k-points, spin-polarised): 4.1 min on 16 vCPUs (AMD EPYC).", "Together these used 27 vCPU-hours."]}}